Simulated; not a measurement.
{"formula": "EuIr4In2Ge4", "space_group": "I-42m", "property": "phonon spectrum", "method": {"name": "harmonic phonons by finite displacements in r²SCAN", "program": "The DFT code for the forces and phonopy 4.13 for the interpolation, with our own scripts for the force constants and sums", "known_error": "In our tests on crystals that r²SCAN makes magnetic metals, the highest optical frequency at Γ, without any longitudinal shift, was typically 4% from the measured one and at worst 19% (12 crystals), but it gave a stable ferromagnet (hcp Co) a large imaginary mode in two programs."}, "notes": ["The force constants are from frozen waves at 4 distinct wavevectors, on a superlattice that is at least 13 Å across.", "The electrons are smeared by 0.15 eV, which weakens any anomaly that comes from the Fermi surface.", "The sums over the modes are given whether or not the crystal survives to each temperature, and leave out anharmonicity, thermal expansion, the electrons' part and the spins' part.", "The k-points can move a metal's low modes far: in our tests a denser mesh raised one by half in one metal, and made a large imaginary one real in another.", "An instability that the Fermi surface causes between the calculated wavevectors could be missed, as could a weak one to a uniform strain.", "The Debye temperature is that of a Debye spectrum with the same mean frequency, and can lie far from the usual one, which rests on the sound waves.", "The dispersion's lines are in the reciprocal axes of the conventional cell, and run from Γ up to the wave that doubles the primitive cell. A point with * is interpolated, which is least sure for the lowest branches, and can make a real mode imaginary.", "Wavevectors q are in the reciprocal axes of the conventional cell.", "The values leave out spin–orbit coupling.", "The remaining notes are on the crystal's structure and ground state.", "r²SCAN puts Eu's filled 4f levels too high, which narrows the gap of a compound of divalent Eu or closes it, and its volume can be 5% too small.", "In an intermetallic compound, boride, carbide or silicide of a transition metal, the gap in r²SCAN can be too wide as well as too narrow.", "r²SCAN can choose the wrong magnetic order, or give one to a crystal that really has none."], "caution": "Some of these results are doubtful; see the notes after them.", "structure": {"cell": {"a": 6.941, "c": 8.714}, "sites": [["Eu", "2a", 0, 0, 0], ["Ir", "8i", 0.1592, 0.1592, 0.3978], ["In", "4c", 0, 0.5, 0], ["Ge", "8i", 0.1817, 0.1817, 0.694]], "relaxed_in": "r²SCAN", "starting_structure": "a calculated one from the Materials Project"}, "values": {"has_imaginary_modes": false, "highest_frequency_cm-1": 314, "optical_frequencies_at_gamma_cm-1": [64, 64, 64, 72, 86, 88, 104, 104, 114, 118, 118, 127, 130, 150, 157, 157, 162, 165, 165, 170, 170, 170, 177, 191, 210, 210, 295, 295, 298, 301], "frequencies_at_zone_boundary_cm-1": {"q = (1/2, 0, 1/2)": [56, 57, 64, 66, 73, 80, 84, 90, 94, 97, 104, 104, 107, 120, 132, 133, 146, 149, 152, 154, 160, 165, 167, 170, 179, 182, 189, 210, 213, 294, 297, 298, 309], "q = (0, 0, 1)": [59, 59, 61, 73, 74, 74, 79, 87, 98, 105, 105, 119, 122, 122, 126, 126, 141, 152, 152, 154, 157, 169, 169, 172, 176, 177, 183, 211, 211, 294, 294, 296, 314], "q = (1/2, 1/2, 0)": [65, 67, 67, 75, 84, 86, 86, 86, 90, 90, 105, 109, 117, 120, 122, 124, 132, 141, 153, 154, 154, 159, 173, 178, 185, 188, 192, 203, 218, 295, 296, 300, 309]}, "dispersion_cm-1": {"(ζ, 0, 0)": {"ζ = 0": [0, 0, 0, 64, 64, 64, 72, 86, 88, 104, 104, 114, 118, 118, 127, 130, 150, 157, 157, 162, 165, 165, 170, 170, 170, 177, 191, 210, 210, 295, 295, 298, 301], "ζ = 1/2*": [49, 55, 63, 70, 77, 78, 79, 86, 96, 101, 104, 107, 113, 119, 125, 131, 142, 147, 156, 156, 157, 159, 169, 173, 183, 185, 186, 211, 213, 295, 295, 298, 308], "ζ = 1": [59, 59, 61, 73, 74, 74, 79, 87, 98, 105, 105, 119, 122, 122, 126, 126, 141, 152, 152, 154, 157, 169, 169, 172, 176, 177, 183, 211, 211, 294, 294, 296, 314]}, "(ζ, ζ, 0)": {"ζ = 0": [0, 0, 0, 64, 64, 64, 72, 86, 88, 104, 104, 114, 118, 118, 127, 130, 150, 157, 157, 162, 165, 165, 170, 170, 170, 177, 191, 210, 210, 295, 295, 298, 301], "ζ = 1/4*": [47, 48, 65, 69, 70, 75, 75, 85, 88, 100, 103, 108, 108, 120, 127, 129, 140, 144, 155, 161, 162, 164, 173, 176, 180, 183, 188, 206, 215, 296, 296, 299, 303], "ζ = 1/2": [65, 67, 67, 75, 84, 86, 86, 86, 90, 90, 105, 109, 117, 120, 122, 124, 132, 141, 153, 154, 154, 159, 173, 178, 185, 188, 192, 203, 218, 295, 296, 300, 309]}, "(0, 0, ζ)": {"ζ = 0": [0, 0, 0, 64, 64, 64, 72, 86, 88, 104, 104, 114, 118, 118, 127, 130, 150, 157, 157, 162, 165, 165, 170, 170, 170, 177, 191, 210, 210, 295, 295, 298, 301], "ζ = 1/2*": [49, 49, 68, 68, 69, 69, 78, 80, 98, 99, 99, 102, 116, 116, 127, 143, 148, 148, 159, 159, 164, 167, 170, 170, 176, 177, 183, 209, 209, 295, 295, 299, 307], "ζ = 1": [59, 59, 61, 73, 74, 74, 79, 87, 98, 105, 105, 119, 122, 122, 126, 126, 141, 152, 152, 154, 157, 169, 169, 172, 176, 177, 183, 211, 211, 294, 294, 296, 314]}}, "density_of_states": {"bin_width_cm-1": 20, "percent_of_modes": [0, 1, 4, 14, 12, 11, 8, 15, 11, 7, 6, 0, 0, 0, 9, 3]}, "mean_frequency_cm-1": 148, "mean_frequency_by_element_cm-1": {"Eu": 83, "Ir": 132, "In": 124, "Ge": 193}, "debye_temperature_of_the_mean_frequency_K": 284, "widest_gap_cm-1": 76, "branch_groups": [{"branches": 27, "range_cm-1": [0, 192], "kinetic_energy_percent": {"Ir": 41, "Ge": 30, "In": 18, "Eu": 11}}, {"branches": 2, "range_cm-1": [203, 218], "kinetic_energy_percent": {"In": 58, "Ge": 22, "Ir": 19}}, {"branches": 4, "range_cm-1": [294, 314], "kinetic_energy_percent": {"Ge": 86, "Ir": 13}}], "zero_point_energy_meV_per_atom": 27.6, "vibrational_free_energy_meV_per_atom": {"50 K": 27, "100 K": 22, "200 K": 0, "298 K": -33, "600 K": -177, "1000 K": -429}, "vibrational_entropy_J_per_K_mol_atoms": {"50 K": 4.4, "100 K": 13.6, "200 K": 27.6, "298 K": 36.8, "600 K": 53.8, "1000 K": 66.4}, "isochoric_heat_capacity_J_per_K_mol_atoms": {"50 K": 8.9, "100 K": 17.3, "200 K": 22.4, "298 K": 23.7, "600 K": 24.6, "1000 K": 24.8}, "isochoric_specific_heat_at_298_K_J_per_g_K": 0.181, "mean_on_site_force_constant_N_per_m": {"Eu": 69, "Ir": 228, "In": 124, "Ge": 184}, "rms_displacement_along_one_axis_at_298_K_Å": {"Eu": 0.095, "Ir": 0.062, "In": 0.085, "Ge": 0.073}, "rms_displacement_along_one_axis_at_0_K_Å": {"Eu": 0.038, "Ir": 0.028, "In": 0.038, "Ge": 0.038}, "rms_displacement_by_axis_at_298_K_Å": {"Eu": {"c": 0.096, "perpendicular to c": 0.094}, "Ir": {"c": 0.061, "perpendicular to c": 0.062}, "In": {"c": 0.104, "perpendicular to c": 0.074}, "Ge": {"c": 0.067, "perpendicular to c": 0.075}}}, "ground_state": {"method": "r²SCAN", "program": "dft", "energy_above_hull_meV_per_atom": 0, "magnetic_order": "antiferromagnetic"}, "notes_on_the_results": {"notes": ["The zone's boundary is listed only where a wave doubles the cell. The softest mode there has 46% of its kinetic energy on Eu, 29% on In and 19% on Ir, and moves the atoms mostly perpendicular to c. Eu moves furthest.", "It's calculated as a metal, without LO–TO splitting, so if the real crystal has a gap, the top of each band of modes may be too low.", "The forces are those of its calculated antiferromagnetic order at 0 K."]}, "run_times": {"this_property": ["r²SCAN single point, 13 runs (22 atoms, 256 k-points, spin-polarised): 46 s to 7.6 min each on 16 vCPUs (AMD EPYC), summing to 45 min.", "r²SCAN single point, 14 runs (spin-polarised): from 7 s (22 atoms, 256 k-points) to 12 s (44 atoms, 128 k-points) on one H100 GPU, summing to 2.3 min.", "r²SCAN single point, 20 runs (44 atoms, 128 k-points, spin-polarised): 2.4 to 4.0 min each on 32 vCPUs (AMD EPYC), summing to 57 min.", "phonopy, phonon spectrum and thermal properties from given force constants (11 atoms): 2 s on 4 vCPUs (AMD EPYC).", "phonopy, phonon density of states from given force constants (11 atoms): 2 s on 4 vCPUs (AMD EPYC).", "phonopy, phonon dispersion from given force constants (11 atoms): 2 s on 4 vCPUs (AMD EPYC).", "Together these used 42 vCPU-hours and 2.3 min of an H100."]}}